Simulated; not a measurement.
{"formula": "SrYBr5", "space_group": "P2_1/m", "property": "spin–orbit splittings at the band edges", "method": {"name": "r²SCAN with spin–orbit coupling", "program": "dft", "known_error": "In our tests on 11 semiconductors with no atom heavier than tellurium, r²SCAN's split-off energies were typically 5% under the measured ones (in Carrier and Wei, arXiv:cond-mat/0403409), while its gaps are usually too narrow, and its spin splittings have had only one test against measurement (Sakano et al., arXiv:1205.3005)."}, "notes": ["The bands, and so the gap, were made self-consistent with spin–orbit coupling, with no atom moved.", "The crystal has an inversion, which with time reversal keeps every level twofold, so no band's spins are split.", "Coordinates of k are in the reciprocal axes of the conventional cell.", "The remaining notes are on the crystal's structure and ground state.", "The gap of a halide in r²SCAN+rVV10 is typically 25 to 35% too narrow, by our tests."], "structure": {"cell": {"a": 7.846, "b": 4.264, "c": 13.331, "beta": 89.35}, "sites": [["Sr", "2e", 0.0619, 0.25, 0.1511], ["Y", "2e", 0.5768, 0.25, 0.6506], ["Br", "2e", 0.1698, 0.25, 0.9284], ["Br", "2e", 0.3151, 0.25, 0.4857], ["Br", "2e", 0.6425, 0.25, 0.2921], ["Br", "2e", 0.6364, 0.25, 0.8579], ["Br", "2e", 0.9375, 0.25, 0.667]], "relaxed_in": "r²SCAN+rVV10", "starting_structure": "a calculated one from the Alexandria database"}, "values": {"r²SCAN_gap_without_the_coupling_eV": 3.41, "r²SCAN_gap_with_the_coupling_eV": 3.33, "valence_top_at": "Γ", "conduction_bottom_at": "near k = (0.5, 0.12, 0)", "valence_spin_splitting_meV": 0, "valence_spin_splitting_coefficient_α_eV_Å": 0, "conduction_spin_splitting_meV": 0, "conduction_spin_splitting_coefficient_α_eV_Å": 0}, "ground_state": {"method": "r²SCAN+rVV10", "program": "dft", "energy_above_hull_meV_per_atom": 51, "magnetic_order": "none"}, "notes_on_the_results": {"notes": ["Without the coupling, neither edge is a threefold level that lies clear of the other bands, so no split-off energy is given."]}, "run_times": {"this_property": ["r²SCAN single point (14 atoms, 24 k-points): 7 s on 4 vCPUs (Intel Xeon).", "r²SCAN single point (14 atoms, 100 k-points): 13 s on 16 vCPUs (Intel Xeon).", "r²SCAN single point with band energies (14 atoms, 24 k-points, bands at 55 k-points): 11 s on 16 vCPUs (Intel Xeon).", "r²SCAN single point with band energies (14 atoms, 24 k-points, bands at 14 k-points): 11 s on 4 vCPUs (Intel Xeon).", "r²SCAN+SOC single point with band energies (14 atoms, 24 k-points, with a search for the band edges over many further k-points): 32 s on 16 vCPUs (Intel Xeon).", "Together these used 16 vCPU-minutes."]}}